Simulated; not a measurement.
{"formula": "TiSnO3", "space_group": "P2_1/m", "property": "electronic permittivity and Born charges", "method": {"name": "HSE06 perturbation theory, with the ions held, on the structure from r²SCAN+rVV10", "program": "dft", "known_error": "In our tests of HSE06 on 19 crystals without moments, the electronic permittivity was typically 2% from the measured one, and at worst 35% too low."}, "notes": ["Those differ slightly, which adds to the error of any difference between the runs, and can by itself fail a check.", "The indices and the reflectance, at normal incidence, hold well below the gap and above the vibrations, and the polarisability is by Clausius and Mossotti's relation. A single permittivity is a mean over directions, and the single index and the reflectance follow from the mean electronic permittivity. The principal indices are listed lowest first, and the birefringence is their spread.", "Tensors have x along a and y in the plane of a and b, and a Born tensor is that of the atom at its site's listed position, with a row for each direction of the field. An element's sites are numbered in the structure's order.", "The structure's stability wasn't tested in HSE06.", "The values leave out spin–orbit coupling.", "The remaining notes are on the crystal's structure and ground state.", "The gap in r²SCAN+rVV10 is typically 20 to 30% too narrow, by our tests."], "caution": "Some of these results are doubtful; see the notes after them.", "structure": {"cell": {"a": 6.151, "b": 3.658, "c": 6.702, "beta": 111.4}, "sites": [["Ti", "2e", 0.0178, 0.25, 0.1936], ["Sn", "2e", 0.4196, 0.25, 0.7225], ["O", "2e", 0.0532, 0.25, 0.902], ["O", "2e", 0.3091, 0.25, 0.3865], ["O", "2e", 0.8059, 0.25, 0.3269]], "relaxed_in": "r²SCAN+rVV10", "starting_structure": "a calculated one from the Alexandria database"}, "values": {"electronic_permittivity": 5.28, "refractive_index": 2.3, "principal_refractive_indices": [2.227, 2.294, 2.37], "birefringence": 0.143, "reflectance_below_the_gap": 0.155, "electronic_polarisability_Å3_per_formula_unit": 9.85, "electronic_permittivity_tensor": [[5.61, 0, 0.03], [0, 5.26, 0], [0.03, 0, 4.96]], "born_charges_e": [{"site": "Ti", "mean": 4.86, "tensor": [[5.51, 0, -0.18], [0, 4.97, 0], [0.56, 0, 4.11]]}, {"site": "Sn", "mean": 3.42, "tensor": [[3.19, 0, -0.16], [0, 3.81, 0], [-0.34, 0, 3.25]]}, {"site": "O1", "mean": -2.73, "tensor": [[-1.66, 0, 0.67], [0, -4.32, 0], [0.43, 0, -2.21]]}, {"site": "O2", "mean": -2.81, "tensor": [[-3.11, 0, -0.92], [0, -1.49, 0], [-0.98, 0, -3.83]]}, {"site": "O3", "mean": -2.74, "tensor": [[-3.93, 0, 0.6], [0, -2.97, 0], [0.33, 0, -1.32]]}]}, "ground_state": {"method": "r²SCAN+rVV10", "program": "dft", "energy_above_hull_meV_per_atom": 68, "magnetic_order": "none"}, "notes_on_the_results": {"notes": ["The field's k-mesh was a little too coarse. So HSE06's response is corrected by two thirds of the change that r²SCAN shows from that mesh to a converged one, since HSE06's electronic permittivity changed by about that share in our tests. Uncorrected, the mean electronic permittivity is 5.23.", "Light that passes straight through the layers has indices of 2.240 and 2.294, which differ by 0.055.", "The remaining notes are on the crystal's structure and ground state.", "Another structure of this formula, one from the Materials Project in space group R-3, lies 41 meV per atom below the crystal."]}, "run_times": {"this_property": ["HSE06 single point (10 atoms, 32 k-points): 10 s on 16 vCPUs (AMD EPYC).", "HSE06 DFPT permittivity and Born charges with their ground state (10 atoms, 32 k-points): 8.7 min on 16 vCPUs (Intel Xeon).", "r²SCAN DFPT permittivity and Born charges with their ground state (10 atoms, 32 k-points): 66 s on 4 vCPUs (AMD EPYC).", "r²SCAN DFPT permittivity and Born charges with their ground state (10 atoms, 96 k-points, further k-points of its own for the field's response): 15 s on 16 vCPUs (AMD EPYC).", "Together these used 2.5 vCPU-hours."]}}